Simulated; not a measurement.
{"formula": "Hf5CN4", "space_group": "R-3m", "property": "surface energy and work function", "of": {"face": "(1 0 -1 1)", "terminations": ["Hf, with N at 0.27 Å, Hf at 0.55 Å, N at 0.83 Å, Hf at 1.11 Å and C at 1.39 Å beneath it as cut", "N, with Hf at 0.28 Å, N at 0.56 Å, Hf at 0.84 Å and C at 1.12 Å beneath it as cut"]}, "method": {"name": "r²SCAN on a slab", "program": "dft", "known_error": "In our r²SCAN tests, work functions were 0.2 eV too low on average and up to 0.7 (37 faces of 16 crystals), and five elements' mean surface energies within 21% of measurement; compounds' are untested."}, "notes": ["The surface stress is rough: in our test on one face of a metal, it went from 0.8 to 1.9 N/m with the mesh and the thickness.", "The cut breaks 40.2 Hf–Hf (3.18 to 3.25 Å), 26.0 Hf–N (2.26 to 2.32 Å) and 4.7 Hf–C (2.26 Å) bonds per nm², for the two new faces together.", "The slab's two sides differ, so its energy and stress are their means, and any pair of numbers is in the order of the terminations.", "The slab is bare and stoichiometric. A learned potential (PET-OMat) chose its cut and starting positions, from which r²SCAN relaxed it, with its middle held. A reconstruction may have been missed, and no other thickness was tried.", "The values leave out spin–orbit coupling.", "The remaining notes are on the crystal's structure and ground state.", "Another structure of this formula, one from Alexandria in space group I4/m, lies 16 meV per atom below the crystal."], "values": {"mean_surface_energy_J_per_m2": 2.59, "work_function_eV": [3.68, 3.69], "mean_tensile_surface_stress_averaged_over_directions_N_per_m": -0.4, "outer_atoms_move_out_from_slab_middle_A": [{"Hf": -0.23}, {"N": -0.27}]}, "structure": {"cell": {"a": 3.221, "c": 39.337}, "sites": [["Hf", "3a", 0, 0, 0], ["Hf", "6c", 0, 0, 0.1995], ["Hf", "6c", 0, 0, 0.3992], ["C", "3b", 0, 0, 0.5], ["N", "6c", 0, 0, 0.0984], ["N", "6c", 0, 0, 0.2999]], "relaxed_in": "r²SCAN", "starting_structure": "a calculated one, made by putting other elements into a structure from the Materials Project or the Crystallography Open Database and relaxing it with the learned potential PET-OMat", "slab": {"atoms": 40, "thickness_A": 11.1, "surface_cell": {"a": 3.22, "b": 13.24, "gamma": 97.0}}}, "ground_state": {"method": "r²SCAN", "program": "dft", "energy_above_hull_meV_per_atom": 28, "magnetic_order": "none"}, "notes_on_the_results": {"notes": ["Another cut of this face gives 2.56 J/m²."]}, "run_times": {"this_property": ["The learned potential PET-OMat, first guess at the structure, which DFT may not use (10 atoms): 9 s on 4 vCPUs (AMD EPYC).", "The learned potential PET-OMat, screening and relaxations of candidate slabs, 3 runs (at most 112 atoms): from 36 s (1 face) to 2.2 min (14 faces) on 16 vCPUs (AMD EPYC), summing to 4.6 min.", "r²SCAN relaxation in a fixed cell, 5 runs (cell with vacuum): from 11 s (10 atoms, 144 k-points, 5 steps) to 3.2 min (80 atoms, 24 k-points, 7 steps) on 16 vCPUs (AMD EPYC), summing to 7.5 min.", "r²SCAN single point, 9 runs: from 17 s (10 atoms, 1,445 k-points) to 2.5 min (80 atoms, 51 k-points, cell with vacuum) on 16 vCPUs (AMD EPYC), summing to 12 min.", "r²SCAN single point (10 atoms, 289 k-points, cell with vacuum): 25 s on 4 vCPUs (AMD EPYC).", "Together these used 6.5 vCPU-hours.", "These runs were for 5 cuts of its faces together."]}}